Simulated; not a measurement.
{"fragment": "cyclo[C(CH2)CHCHCHCH]", "formula": "C6H6", "covered_by": "O*, 4 in the cell, or 3.7 a nm²", "face": "Ir(211)", "about": "Part of a network of reactions for the thermal atomic layer deposition of Ir on itself. The slab was cut from the crystal at rev-vdW-DF2's lattice (a = 3.859 Å), and is 8.5 Å thick, with its lowest 50% of atoms held. It has (111) terraces three atoms wide, between (100) steps. In rev-vdW-DF2's tests of this slab with Cl, CO and an adatom, a finer k-mesh than the energies' moved an energy of adsorption by up to 0.008 eV (0.4%), a wider cell (where the site was the same) by 0.009 eV (0.5%), and more held layers by 0.02 eV (1.2%), where the percentages are of those energies' mean size.", "method": "Plane-wave PAW DFT in our DFT code. rev-vdW-DF2 made the structures and vibrations, from starts that learned potentials proposed, and r²SCAN+rVV10, optB88-vdW and RPBE are single points on those structures. optB88-vdW is close kin to rev-vdW-DF2, so their agreement shows little. RPBE has no dispersion, so it binds large fragments too weakly, to the slab and to each other. A star marks what is adsorbed. Energies are electronic, with no zero-point energy unless they say so. PET-MAD ran with D3 dispersion. The slab is Ir72, with its lowest 36 atoms held, in a cell of 1.09 nm² by 25 Å, with a dipole correction. Its k-mesh is 2×2 shifted for structures and 3×3 shifted for energies, which are extrapolated from a Gaussian smearing of 0.2 eV. Each energy had a search for lower electronic states. rev-vdW-DF2's also tested for a magnet, and the other methods have spin only where it found one. In a bond or a structure the slab's atoms are marked (s) and the layer's (l), and z is from the slab's highest atom under the layer alone. Atoms count as bonded within 1.22 times the sum of their covalent radii plus 0.1 Å, and hollows of different stacking aren't told apart. Wavenumbers are with the slab held still, so by the reduced mass the stretch of a bond to one of its atoms is too low, by up to about half where that atom is much the lighter. The layer is held still too, so the stretch of a heavy atom's bond to one of its light atoms can be several times too low. The layer's copies are spectators, and whatever the equation names is added to them. Every structure has that same count, which stay whole on the slab but are arranged anew, and its energy is taken against the layer alone, as its own search arranged it, which needn't be the lowest way. What is added can squeeze the spectators into the rest of a small cell, which can cost more than on a wide face at this coverage. Only a metal atom that is added, bare or in a complex, may bond to spectators, and not if one of its ligands is their like. Any other bond to one counts as another species, and so as another step. Whether such a layer would form, or last at a process's temperature, isn't tested here.", "the_layer_alone_in_rev-vdW-DF2": {"copies_by_their_bonds": {"O to 2 Ir": 4}}, "known_errors": ["Against 9 binding energies of H, O and small molecules on Ru, Rh and Ir, derived from measurements, the mean absolute error was 0.33 eV (29% of the mean size) in rev-vdW-DF2, 0.49 (43%) in r²SCAN+rVV10, 0.33 (29%) in optB88-vdW and 0.29 (25%) in RPBE. In rev-vdW-DF2, all of them were too strong. RPBE's error is mostly that of NH₃ and two alkanes, which it binds too weakly or not at all. In rev-vdW-DF2, 7 differences between them of over 0.2 eV (0.61 on average) were 25% off, and 100% had the right sign. So rev-vdW-DF2 missed our pass mark (0.2 eV and 25%, with differences under 50% off and 85% right in sign). Trends between faces are barely tested. No measured case had a halogen, a precursor or a large ligand, or was on Mo or a compound.", "That check is of clean faces. Among spectators only two values were checked, water's binding among O on Ru and CO's barrier to burning among O on Rh (with 0.44 of a layer, against the measured 0.5), and the mean absolute error was 0.18 eV (20% of the mean size) in rev-vdW-DF2, 0.33 (37%) in r²SCAN+rVV10, 0.18 (21%) in optB88-vdW and 0.27 (30%) in RPBE. These are too few for a pass.", "A lower arrangement may exist. A fragment that is no step's reactant has seldom had such a start.", "Of 161 random states and tops on covered faces, a search twice as long from another seed found one lower by over 0.1 eV for 29 (18%), by 1.12 eV at most, and only a higher one for 25. It found one for 1 of the 2 that had none.", "In 14 random cases with no spin in the narrower cells, VASP's r²SCAN+rVV10 gave the saddles' heights over their two ends within 0.008 eV of this program's on average (1.0% of their mean size), and 0.04 eV at worst."], "search": "The learned potential PET-MAD relaxed 68 starts, and then 32 changes to the lowest. Some were set aside, as it broke up (2 starts). Another learned potential relaxed the lowest again. DFT relaxed 4 of the proposed structures.", "reaction": "cyclo[C(CH2)CHCHCHCH](g) → cyclo[C(CH2)CHCHCHCH]*", "its_energy_eV": {"covered": {"rev-vdW-DF2": -3.24, "r²SCAN+rVV10": -3.76, "optB88-vdW": -3.07, "RPBE": -1.47, "range": "2.29 eV, 79% of their mean size (0.69 eV without RPBE)", "signs": "agree"}, "clean": {"rev-vdW-DF2": -4.04, "r²SCAN+rVV10": -4.59, "optB88-vdW": -3.85, "RPBE": -2.47}}, "rise_from_the_clean_face_eV": {"rev-vdW-DF2": 0.8, "r²SCAN+rVV10": 0.83, "optB88-vdW": 0.78, "RPBE": 0.99, "range": "0.21 eV, 25% of their mean size (0.05 eV without RPBE)", "signs": "agree"}, "in_rev-vdW-DF2": {"bonded": "C to 1 Ir (×5)", "bonded_on_the_clean_face": "C to 1 Ir (×5)", "bonds_to_the_slab_Å": {"C1–Ir(s)": [2.17], "C5–Ir(s)": [2.17], "C7–Ir(s)": [2.22], "C9–Ir(s)": [2.4], "C11–Ir(s)": [2.13]}, "own_bonds_Å": {"C1–C4": 1.44, "C4–C5": 1.47, "C5–C7": 1.49, "C7–C9": 1.43, "C4–C11": 1.46, "C9–C11": 1.46}, "bader_charge_e": -0.02, "bader_charges_e": {"C1": -0.1, "C4": -0.04, "C5": -0.1, "C7": -0.08, "C9": -0.08, "C11": -0.12}, "work_function_eV": {"the_layer_alone": 6.24, "with_it": 5.23}, "wavenumbers_cm-1": "100 127 162 297 337 363 393 460 603 618 666 767 770 798 822 844 889 902 942 971 993 995 1037 1177 1203 1270 1305 1331 1375 1438 2997 3044 3072 3075 3102 3129", "to_the_nearest_spectators_Å": ["H2–O(l) 2.55", "C7–O(l) 2.76", "H6–O(l) 2.86"], "structure_Å": "C1 0.00 0.00 1.33; H2 -0.78 -0.76 1.40; H3 0.91 -0.27 1.87; C4 -0.44 1.36 1.52; C5 -1.81 1.85 1.32; H6 -2.65 1.19 1.56; C7 -1.82 3.27 1.77; H8 -2.69 3.75 2.21; C9 -0.47 3.65 2.08; H10 -0.18 4.55 2.63; C11 0.40 2.49 1.91; H12 1.32 2.35 2.50; Ir(s) 0.49 0.30 -0.77; Ir(s) -1.71 2.06 -0.83; Ir(s) -1.32 4.55 0.03; Ir(s) 0.87 2.93 -0.12; O(l) -2.22 -2.87 1.39; O(l) -2.06 5.96 1.16; O(l) -4.31 -1.13 1.38"}, "run_times": ["a search for a fragment's layers with the learned potential PET-MAD (94 atoms): 4,144 s on 16 vCPUs (AMD EPYC).", "anneals by molecular dynamics, and relaxations with a learned potential, and not DFT (76 atoms): 67 s on one shared H100.", "relaxations with a learned potential, and not DFT, 2 runs (76 to 88 atoms): 1 s each on one shared H100.", "rev-vdW-DF2 relaxation of a slab in our DFT code, 8 runs (76 to 88 atoms): 75 to 257 s each on 16 vCPUs (AMD EPYC, Intel Xeon).", "rev-vdW-DF2 single point on a slab in our DFT code, with a search for lower electronic states, 3 runs (76 to 88 atoms): 44 to 471 s each on 16 vCPUs (AMD EPYC, Intel Xeon).", "a search for a fragment's poses with the learned potential PET-MAD (84 atoms): 510 s on 16 vCPUs (Intel Xeon).", "a search for a fragment's poses among spectators with the learned potential PET-MAD (88 atoms): 341 s on 16 vCPUs (AMD EPYC).", "r²SCAN+rVV10 single point on a slab in our DFT code, with a search for lower electronic states, 2 runs (76 to 88 atoms): 185 to 210 s each on 16 vCPUs (AMD EPYC).", "optB88-vdW single point on a slab in our DFT code, with a search for lower electronic states, 2 runs (76 to 88 atoms): 52 to 111 s each on 16 vCPUs (AMD EPYC, Intel Xeon).", "RPBE single point on a slab in our DFT code, with a search for lower electronic states, 2 runs (76 to 88 atoms): 50 to 150 s each on 16 vCPUs (AMD EPYC, Intel Xeon).", "rev-vdW-DF2 force constants of an adsorbate by finite differences in our DFT code, 2 runs (88 atoms): 754 to 1,340 s each on 16 vCPUs (AMD EPYC, Intel Xeon)."]}